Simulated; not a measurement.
{"step": "SiH2Cl2* → SiHCl2* + H*", "covered_by": "Br*, 8 in the cell, or 6.4 a nm²", "face": "tetragonal WSi₂(112)", "about": "Part of a network of reactions for the thermal atomic layer deposition of WSi2 on itself. The slab was cut from the crystal at rev-vdW-DF2's lattice (a = 3.226, c = 7.858 Å), and is 8.4 Å thick, with its lowest 57% of atoms held and Si outermost. In rev-vdW-DF2 it had the lowest surface energy of 19 endings of 9 low-index faces that aren't polar, each in its smallest cell, at chemical potentials midway between those of the film's equilibria with its two neighbouring solids. In rev-vdW-DF2's tests of this slab with Cl, CO and an adatom, a finer k-mesh than the energies' moved an energy of adsorption by up to 0.005 eV (0.3%), a wider cell (where the site was the same) by 0.04 eV (2.4%), and more held layers by 0.09 eV (5.5%), where the percentages are of those energies' mean size. Its outer atoms shift off their symmetric places, in patterns that lie within 0.02 eV a cell of one another. The film is taken to be this form of the crystal, though it may grow in another, or be amorphous.", "method": "Plane-wave PAW DFT in our DFT code. rev-vdW-DF2 made the structures and vibrations, from starts that learned potentials proposed, and r²SCAN+rVV10, optB88-vdW and RPBE are single points on those structures. optB88-vdW is close kin to rev-vdW-DF2, so their agreement shows little. RPBE has no dispersion, so it binds large fragments too weakly, to the slab and to each other. A star marks what is adsorbed. Energies are electronic, with no zero-point energy unless they say so. PET-MAD ran with D3 dispersion. The slab is W24Si60, with its lowest 48 atoms held, in a cell of 1.24 nm² by 27.5 Å, with a dipole correction. Its k-mesh is 2×2 shifted for structures and 3×3 for energies, which are extrapolated from a Gaussian smearing of 0.2 eV. Each energy had a search for lower electronic states. rev-vdW-DF2's also tested for a magnet, and the other methods have spin only where it found one. In a bond or a structure the slab's atoms are marked (s) and the layer's (l), and z is from the slab's highest atom under the layer alone. Atoms count as bonded within 1.22 times the sum of their covalent radii plus 0.1 Å, and hollows of different stacking aren't told apart. Wavenumbers are with the slab held still, so by the reduced mass the stretch of a bond to one of its atoms is too low, by up to about half where that atom is much the lighter. The layer is held still too, so the stretch of a heavy atom's bond to one of its light atoms can be several times too low. The layer's copies are spectators, and whatever the equation names is added to them. Every structure has that same count, which stay whole on the slab but are arranged anew, and its energy is taken against the layer alone, as its own search arranged it, which needn't be the lowest way. What is added can squeeze the spectators into the rest of a small cell, which can cost more than on a wide face at this coverage. Only a metal atom that is added, bare or in a complex, may bond to spectators, and not if one of its ligands is their like. Any other bond to one counts as another species, and so as another step. Whether such a layer would form, or last at a process's temperature, isn't tested here. Each reactant and product is at its lowest found, in a cell of its own with the whole layer. But SiH2Cl2* was sought by landing the free molecule, so a lower form may lie behind a barrier. A path may pass through such a form, and the values still count from the given one.", "the_layer_alone_in_rev-vdW-DF2": {"copies_by_their_bonds": {"Br to 1 Si": 6, "Br to 1 Si and 1 W": 2}, "it_rebuilds_the_face": "It moves atoms of the slab by up to about 0.9 Å."}, "search": "The learned potential PET-MAD began 18 scans and 40 guesses with the bonds half made, tried tops in 96 further arrangements of the spectators, and refined the lowest. DFT tried 2 of its lowest paths, and a lower one may exist. Moves between sites, of the spectators too, are taken to be faster than the step.", "known_errors": ["Against 15 barriers of small molecules on Ru, Rh, Ir and NiAl, derived from measurements (three are those of functionals that match molecular beams, one of them RPBE), the mean absolute error was 0.41 eV (46% of the mean size) in rev-vdW-DF2, 0.50 (55%) in r²SCAN+rVV10, 0.35 (39%) in optB88-vdW and 0.16 (18%) in RPBE. On average rev-vdW-DF2 put the 7 from the gas 0.56 eV (77%) too low, the 5 splittings on the surface 0.29 eV (31%) too low and the 3 recombinations 0.28 eV (22%) too high. In rev-vdW-DF2, 29 differences between them of over 0.2 eV (0.87 on average) were 58% off, and 86% had the right sign. So rev-vdW-DF2 missed our pass mark (0.2 eV and 25%, with differences under 50% off and 85% right in sign). RPBE met it. Trends between faces are barely tested. No measured case had a halogen, a precursor or a large ligand, or was on Mo or a silicide.", "That check is of clean faces. Among spectators only two values were checked, water's binding among O on Ru and CO's barrier to burning among O on Rh (with 0.44 of a layer, against the measured 0.5), and the mean absolute error was 0.18 eV (20% of the mean size) in rev-vdW-DF2, 0.33 (37%) in r²SCAN+rVV10, 0.18 (21%) in optB88-vdW and 0.27 (30%) in RPBE. These are too few for a pass.", "A lower arrangement may exist. A fragment that is no step's reactant has seldom had such a start.", "Of 161 random states and tops on covered faces, a search twice as long from another seed found one lower by over 0.1 eV for 29 (18%), by 1.12 eV at most, and only a higher one for 25. It found one for 1 of the 2 that had none.", "In 14 random cases with no spin in the narrower cells, VASP's r²SCAN+rVV10 gave the saddles' heights over their two ends within 0.008 eV of this program's on average (1.0% of their mean size), and 0.04 eV at worst."], "outcome": "The top is a saddle that was converged on DFT's forces, with a negative curvature along its mode. DFT relaxations from its two sides gave the structures before and after it. Those could stop at 0.05 eV/Å, so either may be a shelf and no true minimum.", "top_above_the_reactants_eV": {"covered": {"rev-vdW-DF2": 1.71, "r²SCAN+rVV10": 1.82, "optB88-vdW": 1.67, "RPBE": 2.38, "range": "0.71 eV, 37% of their mean size (0.15 eV without RPBE)"}, "clean": {"rev-vdW-DF2": 0.25, "r²SCAN+rVV10": 0.3, "optB88-vdW": 0.33, "RPBE": 0.31}}, "top_above_the_free_molecule_eV": {"covered": {"rev-vdW-DF2": 1.34, "r²SCAN+rVV10": 1.42, "optB88-vdW": 1.18, "RPBE": 2.64, "range": "1.46 eV, 89% of their mean size (0.24 eV without RPBE)", "signs": "agree"}, "clean": {"rev-vdW-DF2": -0.13, "r²SCAN+rVV10": -0.09, "optB88-vdW": -0.13, "RPBE": 0.49}}, "top_above_the_products_eV": {"covered": {"rev-vdW-DF2": 1.4, "r²SCAN+rVV10": 1.62, "optB88-vdW": 1.27, "RPBE": 1.28, "range": "0.35 eV, 25% of their mean size (0.35 eV without RPBE)"}, "clean": {"rev-vdW-DF2": 1.5, "r²SCAN+rVV10": 1.72, "optB88-vdW": 1.56, "RPBE": 1.53}}, "reaction_energy_eV": {"covered": {"rev-vdW-DF2": 0.3, "r²SCAN+rVV10": 0.2, "optB88-vdW": 0.39, "RPBE": 1.1, "range": "0.90 eV, 181% of their mean size (0.19 eV without RPBE)", "signs": "agree"}, "clean": {"rev-vdW-DF2": -1.25, "r²SCAN+rVV10": -1.42, "optB88-vdW": -1.23, "RPBE": -1.22}}, "rise_of_the_top_from_the_clean_face_eV": {"rev-vdW-DF2": 1.47, "r²SCAN+rVV10": 1.51, "optB88-vdW": 1.31, "RPBE": 2.15, "range": "0.84 eV, 52% of their mean size (0.20 eV without RPBE)", "signs": "agree"}, "rates": {"about": "By transition-state theory, at kT/h over the highest in free energy of the top and the two sides, with no tunnelling, diffusion or count of equivalent paths. Where two fragments meet, a constant is per site, and is to be multiplied by both coverages. The adsorbate's atoms vibrate harmonically on a rigid slab, with imaginary modes and those under 50 cm⁻¹ raised to that, which understates the entropy of what is loosely bound. They leave out the layer's own vibrations and the entropy of its arrangements.", "°C": [200, 300, 400], "forward": {"rev-vdW-DF2_zero_point_change_to_the_top_eV": -0.09, "rev-vdW-DF2_prefactor_over_the_top_at_300_°C_per_s": "7.6e+11", "log10_rate_constant_per_s": {"rev-vdW-DF2": [-5.3, -2.3, -0.2], "r²SCAN+rVV10": [-6.5, -3.3, -1.0], "optB88-vdW": [-4.9, -2.0, 0.1], "RPBE": [-12.5, -8.2, -5.2], "range": [7.6, 6.2, 5.3], "range_without_RPBE": [1.6, 1.3, 1.1]}}, "backward": {"rev-vdW-DF2_zero_point_change_to_the_top_eV": -0.04, "rev-vdW-DF2_prefactor_over_the_top_at_300_°C_per_s": "6.4e+12", "log10_rate_constant_per_s": {"rev-vdW-DF2": [-1.7, 0.9, 2.7], "r²SCAN+rVV10": [-4.0, -1.0, 1.1], "optB88-vdW": [-0.3, 2.0, 3.6], "RPBE": [-0.4, 1.9, 3.6], "range": [3.7, 3.0, 2.5], "range_without_RPBE": [3.7, 3.0, 2.5]}}, "from_the_gas": {"about": "Of an ideal gas that is trapped at every collision, and then either leaves or takes this step, on 15 sites a nm². It assumes a free way to where the path begins, which may be a ready hole in the layer, so the real chance may be orders of magnitude lower.", "collisions_per_site_and_s_at_10_Pa": [8000.0, 7300.0, 6700.0], "log10_chance_per_collision_if_the_way_in_is_free": {"rev-vdW-DF2": [-18.0, -15.5, -13.6], "r²SCAN+rVV10": [-18.8, -16.1, -14.2], "optB88-vdW": [-16.3, -14.1, -12.4], "RPBE": [-31.8, -26.9, -23.3], "range": [15.5, 12.8, 10.9], "range_without_RPBE": [2.5, 2.0, 1.8]}}}, "in_rev-vdW-DF2": {"apart": {"SiH2Cl2*": "it lies clear of the slab", "SiHCl2*": "Si to 1 Si", "H*": "H to 1 W"}, "along_the_path": {"before": {"eV_against_the_top_on_the_structures_mesh": -0.65, "parting_Si2–H4_Å": 1.48, "bonded": "it lies clear of the slab"}, "top": {"eV_against_the_top_on_the_structures_mesh": 0.0, "parting_Si2–H4_Å": 1.73, "bonded": "Si to 1 Si; H to 1 Si"}, "after": {"eV_against_the_top_on_the_structures_mesh": -0.59, "parting_Si2–H4_Å": 2.81, "bonded": "Si to 1 Si; H to 1 Si"}}, "at_the_top": {"bonds_to_the_slab_Å": {"Si2–Si(s)": [2.55], "H4–Si(s)": [1.79]}, "own_bonds_Å": {"Cl1–Si2": 2.06, "Si2–H3": 1.48, "Si2–H4": 1.73, "Si2–Cl5": 2.06}, "bader_charge_e": -0.24, "bader_charges_e": {"Cl1": -0.72, "Si2": 2.37, "H3": -0.61, "H4": -0.56, "Cl5": -0.72}, "work_function_eV": {"the_layer_alone": 5.37, "with_it": 5.34}, "wavenumbers_cm-1": "423i 47 66 74 95 136 205 269 483 522 647 713 998 1104 2183", "to_the_nearest_spectators_Å": ["Cl1–Br(l) 3.41", "Cl5–Br(l) 3.47", "Cl5–Br(l) 3.57"], "structure_Å": "Cl1 0.00 0.00 2.95; Si2 -1.32 1.44 2.30; H3 -2.65 0.89 1.93; H4 -1.39 2.68 1.09; Cl5 -1.58 2.66 3.94; Si(s) -0.34 1.78 -0.04; Br(l) 2.79 -1.80 2.19; Br(l) 1.07 4.51 2.67; Br(l) -3.45 5.14 2.17"}}, "notes": ["The two faces' tops are bound in unlike ways, so their difference includes a change of path.", "In RPBE the reactant lies above the free molecule at this structure, so barriers and rates from that state mean little there."], "doubts": ["Some of these results are doubtful; see the notes after them."], "notes_on_the_results": {"doubts": ["SiH2Cl2*, with the layer, moves an atom of the slab by about 0.97 Å, so it doesn't simply lie on the face as that was cut.", "In rev-vdW-DF2 1 of 5 starts of SiH2Cl2* didn't stay as they were. The lowest of those moved an atom of the surface by 1.9 Å, 0.34 eV below the given state, which may be short-lived.", "SiHCl2*, with the layer, moves an atom of the slab by about 1.16 Å, so it doesn't simply lie on the face as that was cut.", "In rev-vdW-DF2 1 of 5 starts of SiHCl2* on the clean face didn't stay as they were. The lowest of those became SiCl2* + H*, 0.32 eV below the given state, which may be short-lived.", "H*, with the layer, moves an atom of the slab by about 1.59 Å, so it doesn't simply lie on the face as that was cut.", "The top, with the layer, moves an atom of the slab by about 1.55 Å, so it doesn't simply lie on the face as that was cut."]}, "run_times": ["a search for a fragment's layers with the learned potential PET-MAD (100 atoms): 1,198 s on 16 vCPUs (AMD EPYC).", "anneals by molecular dynamics, and relaxations with a learned potential, and not DFT (92 atoms): 98 s on one shared H100.", "relaxations with a learned potential, and not DFT (92 atoms): 2 s on one shared H100.", "rev-vdW-DF2 relaxation of a slab in our DFT code, 5 runs (92 atoms): 62 to 101 s each on 16 vCPUs (AMD EPYC).", "rev-vdW-DF2 single point on a slab in our DFT code, with a search for lower electronic states, 4 runs (92 to 97 atoms): 29 to 419 s each on 16 vCPUs (AMD EPYC, Intel Xeon).", "a search for a fragment's poses with the learned potential PET-MAD (89 atoms): 483 s on 16 vCPUs (AMD EPYC).", "a search for a step's saddles with the learned potential PET-MAD, 2 runs (89 to 97 atoms): 597 to 1,588 s each on 16 vCPUs (AMD EPYC).", "a search for a fragment's poses among spectators with the learned potential PET-MAD (97 atoms): 582 s on 16 vCPUs (AMD EPYC).", "rev-vdW-DF2 search for a saddle and its ends in our DFT code, with the learned potential PET-MAD choosing the steps (97 atoms): 1,998 s on 16 vCPUs (Intel Xeon).", "r²SCAN+rVV10 single point on a slab in our DFT code, with a search for lower electronic states, 2 runs (92 to 97 atoms): 214 to 322 s each on 16 vCPUs (Intel Xeon).", "optB88-vdW single point on a slab in our DFT code, with a search for lower electronic states, 2 runs (92 to 97 atoms): 36 to 75 s each on 16 vCPUs (AMD EPYC, Intel Xeon).", "RPBE single point on a slab in our DFT code, with a search for lower electronic states, 2 runs (92 to 97 atoms): 48 to 60 s each on 16 vCPUs (Intel Xeon).", "rev-vdW-DF2 force constants of an adsorbate by finite differences in our DFT code (97 atoms): 731 s on 16 vCPUs (Intel Xeon)."]}